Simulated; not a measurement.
{"material": "amorphous Hf₆₅Mg₂₇Sr₈ oxynitride with 6% N", "nominal_atomic_percent": {"Hf": 24.98, "Mg": 10.38, "N": 3.69, "O": 57.87, "Sr": 3.07}, "how_its_cells_were_made": "The learned potential PET-MAD-S 1.6 cooled 6 melts of about 102 atoms (starting temperature 4400 K) at 96 to 98 K/ps, with its pressure corrected to DFT's, to 45% of their starting temperature, and then to 300 K in a few ps. VASP, in r²SCAN+rVV10 without spin, then relaxed each glass's atoms and volume at 0 K. Springs kept the hot anions from pairing. So fast a quench leaves more disorder than a real glass has, and the composition may really crystallise or unmix.", "cells": 6, "density": {"method": "The volume that VASP's r²SCAN+rVV10 gave after the learned potential's quench.", "known_error": "It was 4% from the measured density (root mean square) in 45 oxide glasses and dense films.", "g_per_cm3": 7.71}, "thermal_conductivity": {"method": "Calculated by the harmonic theory of Allen and Feldman, in r²SCAN+rVV10 without spin, by our plane-wave PAW DFT code. That relaxed each cell's atoms again at its volume, to 0.003 eV/Å, and found its force constants by perturbation theory, at 500 eV and Γ. They were interpolated to 4×4×4 wavevectors, with the long-ranged forces of the Born charges. A mode's diffusivity sums its couplings to the others by the heat flux, and we gave that sum's delta function a Gaussian's standard deviation of 1.1 to 1.2 meV, which is four spacings of the lower half of the modes. The modes have Bose–Einstein statistics, and the structure is frozen at every temperature. Anharmonicity, the long free paths of sound waves, any electrons' heat and a film's interfaces are left out.", "known_error": "It usually reads low, and it failed its check on films. For about 55 bulk oxide glasses at room temperature, it gave a median 0.8 of the measured value, and 0.65 to 1.1 for eight in ten. About a quarter of those were measured as diffusivities, which we multiplied by our own heat capacities. For 19 oxide and nitride films the median was 0.8 too, but that range was 0.5 to 1.6, and it predicted the changes between one laboratory's films no better than assuming none. In–Zn and In–Ga–Zn oxides read 0.45 to 0.75, and no oxide of Hf or Zr could be checked. Other temperatures are nearly unchecked, and the cold values can be much lower still, as Si₃N₄'s was at 100 K.", "numerical_tests": "In tests on three to fourteen oxide cells each, other k-points, a higher cutoff or HSE06 moved the value at 300 K by under 2%. Twice the atoms moved Al₂O₃'s by 2%, and SiO₂'s by −1 ± 8%. VASP's force constants, with our own sum, agreed within 3% in two cells.", "at_300_k_w_per_m_k": 0.785, "its_standard_error_over_the_cells": 0.02, "by_cell_at_300_k_w_per_m_k": {"1": 0.822, "2": 0.799, "3": 0.808, "4": 0.799, "5": 0.765, "6": 0.716}, "thermal_diffusivity_at_300_k_mm2_per_s": 0.319, "by_temperature_w_per_m_k": {"100 K": 0.387, "150 K": 0.535, "200 K": 0.647, "250 K": 0.728, "300 K": 0.785, "400 K": 0.856, "500 K": 0.895, "600 K": 0.918}}, "minimum_thermal_conductivity": {"method": "Cahill and Pohl's formula, for comparison, with the speeds of sound from Voigt's averages of VASP's r²SCAN+rVV10 elastic constants. For those a learned potential proposed how the ions follow a strain.", "known_error": "For about 75 oxides and nitrides, the value at 300 K was a median 1.0 times the measured one, and 0.7 to 1.6 for eight in ten. Such cells' Young's moduli average about a fifth under the measured ones, so the speeds are probably a tenth low.", "longitudinal_and_transverse_speeds_km_per_s": [4.78, 2.52], "at_300_k_w_per_m_k": 0.9, "at_high_temperature_w_per_m_k": 1.0}, "thermodynamics": {"method": "Our harmonic sums over the same r²SCAN+rVV10 modes of our DFT code, at constant volume.", "known_error": "They weren't checked against measurements. They leave out anharmonicity, expansion, the glass transition and the configurational entropy.", "heat_capacity_j_per_g_k": {"100 K": 0.133, "150 K": 0.2, "200 K": 0.252, "250 K": 0.291, "300 K": 0.32, "400 K": 0.355, "500 K": 0.375, "600 K": 0.387}, "vibrational_entropy_at_300_k_j_per_k_and_mole_of_atoms": 20.3, "zero_point_energy_mev_per_atom": 66.7}, "vibrations": {"method": "Our sums over the same harmonic r²SCAN+rVV10 modes and Allen–Feldman diffusivities of our DFT code, with the cells pooled. A participation ratio is 1 where all atoms share a mode's energy equally.", "known_error": "They weren't checked against measurements. In four cells of various glasses, VASP's wavenumbers agreed within about 5 cm⁻¹ (root mean square). So small a cell describes the lowest band poorly, and overstates a localised mode's participation ratio.", "columns": ["per cent of the modes", "their mean diffusivity in mm²/s", "per cent of the conductivity at 300 K", "their mean participation ratio at Γ", "per cent of the infrared intensity at Γ, by the Born charges of every cell"], "by_wavenumber_per_cm": {"0 to 50": [1.8, 0.821, 6.2, 0.15, 0.2], "50 to 100": [8.2, 0.468, 15.7, 0.23, 0.8], "100 to 150": [10.2, 0.356, 14.4, 0.25, 1.5], "150 to 200": [8.6, 0.301, 10.0, 0.32, 2.9], "200 to 250": [7.6, 0.265, 7.5, 0.36, 5.8], "250 to 300": [7.3, 0.275, 7.1, 0.35, 11.0], "300 to 350": [7.6, 0.281, 7.2, 0.34, 12.4], "350 to 400": [7.3, 0.292, 6.8, 0.34, 13.2], "400 to 450": [7.3, 0.295, 6.3, 0.33, 14.1], "450 to 500": [7.4, 0.282, 5.7, 0.32, 12.1], "500 to 550": [6.3, 0.275, 4.3, 0.29, 8.7], "550 to 600": [5.7, 0.251, 3.3, 0.27, 6.6], "600 to 650": [4.6, 0.236, 2.2, 0.23, 4.5], "650 to 700": [3.1, 0.243, 1.4, 0.23, 2.3], "700 to 750": [3.1, 0.222, 1.1, 0.19, 1.5], "750 to 800": [2.5, 0.131, 0.5, 0.13, 1.3], "800 to 850": [0.9, 0.1, 0.1, 0.05, 0.8], "850 to 900": [0.3, 0.047, 0.0, 0.02, 0.4]}}, "dielectric_response": {"method": "Perturbation theory in r²SCAN+rVV10 by our DFT code, on a shifted 2×2×2 mesh, with the ions' part from the harmonic modes at Γ. One soft mode can dominate that part in a cell, so these are medians over every cell.", "known_error": "These weren't themselves checked against measurements. In 356 oxide cells both constants were a median 2% above those of a method in VASP, whose static constant erred by about 25% against measured oxides. That one was 1.6 to 1.8 times too high for five of nine films with much La or Zr, and only 0.4 to 0.6 of the four highest measured constants, those of Nb₂O₅, SrTa₂O₆, LaLuO₃ and a bismuth borate.", "electronic_dielectric_constant": 4.03, "static_dielectric_constant": 17.4, "mean_born_charges_e": {"Hf": 4.72, "Mg": 2.1, "N": -2.91, "O": -2.37, "Sr": 2.6}}, "run_times": ["r²SCAN+rVV10 relaxation, perturbation theory with a field and Allen–Feldman sums in our DFT code, 6 runs (99 to 104 atoms): 765 to 1,061 s each on 16 vCPUs (AMD EPYC)."]}